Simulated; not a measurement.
{"material": "amorphous Al₀.₈Ge₀.₂O₁.₆ on 4H-SiC", "family": "amorphous insulators on GaN and silicon carbide", "design": {"channel": "4H-SiC", "host": "Al", "guest": "Ge", "share": 0.2, "nitrogen": 0}, "what": "one periodic stack of amorphous Al₀.₈Ge₀.₂O₁.₆ and 4H-SiC(0001), with two interfaces", "formula": "Al36C120Ge9H24O84Si120", "method": "Quenched from the melt with the learned potential PET-MAD, and partly relaxed in r²SCAN with the channel's inner planes held. The barriers use this stack's line-up, HSE06 edges for the channel, and dielectric-dependent PBE0 edges for the vibrating glass. The channel is two mirrored halves, whose backs are capped with hydrogen and face each other across a gap.", "check_against_measurements": {"summary": "Barriers for holes were compared with 18 photoemission values from three groups, mostly of simple oxides on GaN. A change of insulator within one group's values was 0.63 eV off, against 1.03 eV for predicting no change, but among the metal oxides alone it was hardly better than predicting no change. Barriers for electrons failed the same check (1.6 eV off, no better than no change), and oxynitrides, the interface's own dipole and the other properties are unchecked.", "properties": {"barrier for holes": {"bar": "missed, with an error in a change of 0.63 eV, where 0.5 was allowed and predicting no change gives 1.03", "least_change_taken_as_resolved": "0.65 eV"}}, "failed": {"barrier for electrons": "an error in a change of 1.63 eV, against a bar of 0.50 and 1.60 for predicting no change"}}, "known_limit": "Against 12 measured cases on GaN and SiC, ten of this method's conduction edges were within about 0.8 eV, as often high as low. MgO's was about 3 eV too low, and that of an oxide of Al and Ti 1.5 eV too high. So a change in the barrier for electrons between insulators was no better than predicting none.", "caveats": ["By our own rule, a cell is partly crystallised if its cations' strongest Bragg peak is over half a perfect crystal's. Glassy ones have 0.15 to 0.4 of it, and some lie between.", "The hybrid's gaps of these glasses can miss those of real films by about 2 eV either way. Silica's is 9.9 eV against a measured 8.9 (Afanas'ev and Stesmans, 2000), and MgO's barriers on GaN are 2.3 eV for holes and 0.1 for electrons, against a measured 1.2 and 2.8 (Supardan and colleagues, 2019)."], "against_photoemission": "This very pair wasn't compared. In the check's Al₂O₃ on 4H-SiC, the insulator's conduction edge over the channel's valence edge is 0.82 eV below one group's measured value, and the barrier for holes is 0.71 eV above one group's measured value. This design may miss by another amount.", "quench_ps": 13.8, "partly_crystallised": false, "strongest_bragg_peak_of_the_cations": 0.179, "barriers_ev": {"electrons": 1.659, "holes": 2.0}, "r2scan_gap_at_one_k_point_ev": 0.018, "largest_force_left_ev_angstrom": 0.075, "structure_from_learned_potential": {"lattice_angstrom": [[9.228, 5.328, 0.0], [-9.228, 5.328, 0.0], [0.0, 0.0, 47.001]], "sites_fractional": [["Si", 0.9958, 0.5018, 0.582], ["Si", 0.1613, 0.8343, 0.5818], ["Si", 0.9979, 0.0002, 0.582], ["Si", 0.1643, 0.3307, 0.584], ["Si", 0.325, 0.6604, 0.585], ["Si", 0.3356, 0.1683, 0.5841], ["Si", 0.4989, 0.4999, 0.5838], ["Si", 0.6693, 0.8337, 0.5854], ["Si", 0.4897, 0.9918, 0.5849], ["Si", 0.6641, 0.3364, 0.5805], ["Si", 0.8307, 0.6674, 0.583], ["Si", 0.8329, 0.173, 0.5826], ["C", 0.1639, 0.6675, 0.5696], ["C", 0.3304, 0.9999, 0.5697], ["C", 0.1673, 0.1664, 0.57], ["C", 0.3302, 0.4981, 0.5708], ["C", 0.4972, 0.8287, 0.5718], ["C", 0.4979, 0.3339, 0.5687], ["C", 0.6649, 0.667, 0.57], ["C", 0.8314, 0.0042, 0.5699], ["C", 0.6611, 0.164, 0.571], ["C", 0.8308, 0.5015, 0.5684], ["C", 0.9958, 0.8334, 0.5688], ["C", 0.9998, 0.3362, 0.5694], ["Si", 0.1666, 0.6667, 0.5295], ["Si", 0.3329, 0.0002, 0.5297], ["Si", 0.1672, 0.1667, 0.5298], ["Si", 0.3328, 0.4998, 0.5302], ["Si", 0.4994, 0.832, 0.5307], ["Si", 0.4993, 0.3335, 0.5292], ["Si", 0.6662, 0.6668, 0.53], ["Si", 0.8326, 0.0008, 0.5297], ["Si", 0.6653, 0.1653, 0.5299], ["Si", 0.8329, 0.5007, 0.5289], ["Si", 0.9992, 0.8334, 0.5291], ["Si", 0.0003, 0.3338, 0.5294], ["C", 0.1667, 0.5, 0.5162], ["C", 0.3333, 0.8333, 0.5162], ["C", 0.1667, 1.0, 0.5162], ["C", 0.3333, 0.3333, 0.5162], ["C", 0.5, 0.6667, 0.5162], ["C", 0.5, 0.1667, 0.5162], ["C", 0.6667, 0.5, 0.5162], ["C", 0.8333, 0.8333, 0.5162], ["C", 0.6667, 1.0, 0.5162], ["C", 0.8333, 0.3333, 0.5162], ["C", 0.0, 0.6667, 0.5162], ["C", 0.0, 0.1667, 0.5162], ["Si", 0.1667, 0.5, 0.4759], ["Si", 0.3333, 0.8333, 0.4759], ["Si", 0.1667, 1.0, 0.4759], ["Si", 0.3333, 0.3333, 0.4759], ["Si", 0.5, 0.6667, 0.4759], ["Si", 0.5, 0.1667, 0.4759], ["Si", 0.6667, 0.5, 0.4759], ["Si", 0.8333, 0.8333, 0.4759], ["Si", 0.6667, 1.0, 0.4759], ["Si", 0.8333, 0.3333, 0.4759], ["Si", 0.0, 0.6667, 0.4759], ["Si", 0.0, 0.1667, 0.4759], ["C", 0.1667, 0.6667, 0.4625], ["C", 0.3333, 0.0, 0.4625], ["C", 0.1667, 0.1667, 0.4625], ["C", 0.3333, 0.5, 0.4625], ["C", 0.5, 0.8333, 0.4625], ["C", 0.5, 0.3333, 0.4625], ["C", 0.6667, 0.6667, 0.4625], ["C", 0.8333, 0.0, 0.4625], ["C", 0.6667, 0.1667, 0.4625], ["C", 0.8333, 0.5, 0.4625], ["C", 0.0, 0.8333, 0.4625], ["C", 0.0, 0.3333, 0.4625], ["Si", 0.1667, 0.6667, 0.4223], ["Si", 0.3333, 0.0, 0.4223], ["Si", 0.1667, 0.1667, 0.4223], ["Si", 0.3333, 0.5, 0.4223], ["Si", 0.5, 0.8333, 0.4223], ["Si", 0.5, 0.3333, 0.4223], ["Si", 0.6667, 0.6667, 0.4223], ["Si", 0.8333, 0.0, 0.4223], ["Si", 0.6667, 0.1667, 0.4223], ["Si", 0.8333, 0.5, 0.4223], ["Si", 0.0, 0.8333, 0.4223], ["Si", 0.0, 0.3333, 0.4223], ["C", 1.0, 0.5, 0.4091], ["C", 0.1667, 0.8333, 0.4091], ["C", 0.0, 0.0, 0.4091], ["C", 0.1667, 0.3333, 0.4091], ["C", 0.3333, 0.6667, 0.4091], ["C", 0.3333, 0.1667, 0.4091], ["C", 0.5, 0.5, 0.4091], ["C", 0.6667, 0.8333, 0.4091], ["C", 0.5, 1.0, 0.4091], ["C", 0.6667, 0.3333, 0.4091], ["C", 0.8333, 0.6667, 0.4091], ["C", 0.8333, 0.1667, 0.4091], ["Si", 1.0, 0.5, 0.3688], ["Si", 0.1667, 0.8333, 0.3688], ["Si", 0.0, 0.0, 0.3688], ["Si", 0.1667, 0.3333, 0.3688], ["Si", 0.3333, 0.6667, 0.3688], ["Si", 0.3333, 0.1667, 0.3688], ["Si", 0.5, 0.5, 0.3688], ["Si", 0.6667, 0.8333, 0.3688], ["Si", 0.5, 1.0, 0.3688], ["Si", 0.6667, 0.3333, 0.3688], ["Si", 0.8333, 0.6667, 0.3688], ["Si", 0.8333, 0.1667, 0.3688], ["C", 0.1667, 0.6667, 0.3554], ["C", 0.3333, 0.0, 0.3554], ["C", 0.1667, 0.1667, 0.3554], ["C", 0.3333, 0.5, 0.3554], ["C", 0.5, 0.8333, 0.3554], ["C", 0.5, 0.3333, 0.3554], ["C", 0.6667, 0.6667, 0.3554], ["C", 0.8333, 0.0, 0.3554], ["C", 0.6667, 0.1667, 0.3554], ["C", 0.8333, 0.5, 0.3554], ["C", 0.0, 0.8333, 0.3554], ["C", 0.0, 0.3333, 0.3554], ["H", 0.1667, 0.6667, 0.3326], ["H", 0.3333, 0.0, 0.3326], ["H", 0.1667, 0.1667, 0.3326], ["H", 0.3333, 0.5, 0.3326], ["H", 0.5, 0.8333, 0.3326], ["H", 0.5, 0.3333, 0.3326], ["H", 0.6667, 0.6667, 0.3326], ["H", 0.8333, 0.0, 0.3326], ["H", 0.6667, 0.1667, 0.3326], ["H", 0.8333, 0.5, 0.3326], ["H", 0.0, 0.8333, 0.3326], ["H", 0.0, 0.3333, 0.3326], ["Si", 0.9982, 0.5051, 0.9999], ["Si", 0.1671, 0.8375, 0.0005], ["Si", 0.0055, 0.0091, 0.0006], ["Si", 0.1692, 0.3415, 0.9995], ["Si", 0.3409, 0.6731, 0.0], ["Si", 0.336, 0.1738, 0.9996], ["Si", 0.4954, 0.5024, 0.9994], ["Si", 0.6705, 0.8433, 0.9976], ["Si", 0.5076, 0.0067, 0.9974], ["Si", 0.6656, 0.3385, 0.9991], ["Si", 0.8321, 0.6723, 0.0015], ["Si", 0.8371, 0.1743, 0.9993], ["C", 0.1689, 0.6713, 0.0129], ["C", 0.3366, 0.0049, 0.0117], ["C", 0.171, 0.1745, 0.0138], ["C", 0.3342, 0.5045, 0.0145], ["C", 0.5044, 0.841, 0.0133], ["C", 0.4997, 0.3379, 0.0137], ["C", 0.664, 0.6714, 0.0123], ["C", 0.837, 0.0059, 0.0133], ["C", 0.6689, 0.1732, 0.0131], ["C", 0.8319, 0.5045, 0.0139], ["C", 0.0014, 0.8381, 0.0143], ["C", 0.0018, 0.3397, 0.0132], ["Si", 0.1672, 0.6673, 0.0531], ["Si", 0.3345, 0.0009, 0.0527], ["Si", 0.1677, 0.1684, 0.0534], ["Si", 0.3336, 0.5005, 0.0536], ["Si", 0.5013, 0.8351, 0.0529], ["Si", 0.4997, 0.334, 0.0533], ["Si", 0.6654, 0.6677, 0.0529], ["Si", 0.8335, 0.0007, 0.053], ["Si", 0.6668, 0.1675, 0.0529], ["Si", 0.8327, 0.5001, 0.0535], ["Si", 0.0002, 0.8341, 0.0538], ["Si", 0.0002, 0.3342, 0.0531], ["C", 0.1667, 0.5, 0.0668], ["C", 0.3333, 0.8333, 0.0668], ["C", 0.1667, 1.0, 0.0668], ["C", 0.3333, 0.3333, 0.0668], ["C", 0.5, 0.6667, 0.0668], ["C", 0.5, 0.1667, 0.0668], ["C", 0.6667, 0.5, 0.0668], ["C", 0.8333, 0.8333, 0.0668], ["C", 0.6667, 1.0, 0.0668], ["C", 0.8333, 0.3333, 0.0668], ["C", 0.0, 0.6667, 0.0668], ["C", 0.0, 0.1667, 0.0668], ["Si", 0.1667, 0.5, 0.1071], ["Si", 0.3333, 0.8333, 0.1071], ["Si", 0.1667, 1.0, 0.1071], ["Si", 0.3333, 0.3333, 0.1071], ["Si", 0.5, 0.6667, 0.1071], ["Si", 0.5, 0.1667, 0.1071], ["Si", 0.6667, 0.5, 0.1071], ["Si", 0.8333, 0.8333, 0.1071], ["Si", 0.6667, 1.0, 0.1071], ["Si", 0.8333, 0.3333, 0.1071], ["Si", 0.0, 0.6667, 0.1071], ["Si", 0.0, 0.1667, 0.1071], ["C", 0.1667, 0.6667, 0.1206], ["C", 0.3333, 0.0, 0.1206], ["C", 0.1667, 0.1667, 0.1206], ["C", 0.3333, 0.5, 0.1206], ["C", 0.5, 0.8333, 0.1206], ["C", 0.5, 0.3333, 0.1206], ["C", 0.6667, 0.6667, 0.1206], ["C", 0.8333, 0.0, 0.1206], ["C", 0.6667, 0.1667, 0.1206], ["C", 0.8333, 0.5, 0.1206], ["C", 0.0, 0.8333, 0.1206], ["C", 0.0, 0.3333, 0.1206], ["Si", 0.1667, 0.6667, 0.1607], ["Si", 0.3333, 0.0, 0.1607], ["Si", 0.1667, 0.1667, 0.1607], ["Si", 0.3333, 0.5, 0.1607], ["Si", 0.5, 0.8333, 0.1607], ["Si", 0.5, 0.3333, 0.1607], ["Si", 0.6667, 0.6667, 0.1607], ["Si", 0.8333, 0.0, 0.1607], ["Si", 0.6667, 0.1667, 0.1607], ["Si", 0.8333, 0.5, 0.1607], ["Si", 0.0, 0.8333, 0.1607], ["Si", 0.0, 0.3333, 0.1607], ["C", 1.0, 0.5, 0.174], ["C", 0.1667, 0.8333, 0.174], ["C", 0.0, 0.0, 0.174], ["C", 0.1667, 0.3333, 0.174], ["C", 0.3333, 0.6667, 0.174], ["C", 0.3333, 0.1667, 0.174], ["C", 0.5, 0.5, 0.174], ["C", 0.6667, 0.8333, 0.174], ["C", 0.5, 1.0, 0.174], ["C", 0.6667, 0.3333, 0.174], ["C", 0.8333, 0.6667, 0.174], ["C", 0.8333, 0.1667, 0.174], ["Si", 1.0, 0.5, 0.2143], ["Si", 0.1667, 0.8333, 0.2143], ["Si", 0.0, 0.0, 0.2143], ["Si", 0.1667, 0.3333, 0.2143], ["Si", 0.3333, 0.6667, 0.2143], ["Si", 0.3333, 0.1667, 0.2143], ["Si", 0.5, 0.5, 0.2143], ["Si", 0.6667, 0.8333, 0.2143], ["Si", 0.5, 1.0, 0.2143], ["Si", 0.6667, 0.3333, 0.2143], ["Si", 0.8333, 0.6667, 0.2143], ["Si", 0.8333, 0.1667, 0.2143], ["C", 0.1667, 0.6667, 0.2277], ["C", 0.3333, 0.0, 0.2277], ["C", 0.1667, 0.1667, 0.2277], ["C", 0.3333, 0.5, 0.2277], ["C", 0.5, 0.8333, 0.2277], ["C", 0.5, 0.3333, 0.2277], ["C", 0.6667, 0.6667, 0.2277], ["C", 0.8333, 0.0, 0.2277], ["C", 0.6667, 0.1667, 0.2277], ["C", 0.8333, 0.5, 0.2277], ["C", 0.0, 0.8333, 0.2277], ["C", 0.0, 0.3333, 0.2277], ["H", 0.1667, 0.6667, 0.2505], ["H", 0.3333, 0.0, 0.2505], ["H", 0.1667, 0.1667, 0.2505], ["H", 0.3333, 0.5, 0.2505], ["H", 0.5, 0.8333, 0.2505], ["H", 0.5, 0.3333, 0.2505], ["H", 0.6667, 0.6667, 0.2505], ["H", 0.8333, 0.0, 0.2505], ["H", 0.6667, 0.1667, 0.2505], ["H", 0.8333, 0.5, 0.2505], ["H", 0.0, 0.8333, 0.2505], ["H", 0.0, 0.3333, 0.2505], ["Al", 0.832, 0.0764, 0.6924], ["O", 0.3588, 0.9586, 0.6743], ["Ge", 0.987, 0.7615, 0.9464], ["O", 0.1688, 0.7176, 0.6597], ["Ge", 0.7999, 0.3327, 0.6385], ["O", 0.8786, 0.2496, 0.6999], ["O", 0.7527, 0.2945, 0.7888], ["O", 0.3044, 0.7366, 0.8346], ["O", 0.0544, 0.2227, 0.8926], ["O", 0.9585, 0.6435, 0.9181], ["O", 0.8333, 0.1726, 0.9653], ["O", 0.9884, 0.0034, 0.6167], ["Al", 0.0925, 0.2167, 0.7907], ["O", 0.26, 0.1589, 0.9122], ["O", 0.8739, 0.4828, 0.6623], ["Al", 0.0438, 0.9649, 0.8301], ["Al", 0.9791, 0.6631, 0.6414], ["Al", 0.4057, 0.5989, 0.7894], ["O", 0.7335, 0.78, 0.6752], ["Al", 0.1732, 0.0669, 0.9429], ["O", 0.4104, 0.6747, 0.6709], ["O", 0.7401, 0.8201, 0.7665], ["O", 0.9937, 0.5484, 0.8283], ["O", 0.287, 0.9949, 0.7552], ["O", 0.3305, 0.4817, 0.8191], ["Al", 0.2979, 0.5122, 0.9455], ["O", 0.8521, 0.2029, 0.6187], ["Al", 0.6899, 0.0246, 0.9477], ["O", 0.3184, 0.6616, 0.766], ["O", 0.6474, 0.3447, 0.9651], ["O", 0.1047, 0.7683, 0.8697], ["O", 0.2728, 0.227, 0.7265], ["Al", 0.4468, 0.4428, 0.8886], ["Al", 0.3037, 0.8909, 0.6397], ["O", 0.3282, 0.3005, 0.8616], ["O", 0.5421, 0.9786, 0.7531], ["Al", 0.3443, 0.3201, 0.8187], ["O", 0.5465, 0.3651, 0.6696], ["O", 0.9816, 0.5149, 0.9663], ["O", 0.751, 0.5434, 0.7689], ["Al", 0.1543, 0.6274, 0.745], ["O", 0.8929, 0.9824, 0.7156], ["O", 0.5072, 0.2637, 0.7624], ["O", 0.3609, 0.1814, 0.6185], ["Al", 0.4508, 0.8015, 0.7414], ["O", 0.0328, 0.3342, 0.805], ["O", 0.5539, 0.7316, 0.7243], ["Al", 0.9454, 0.4335, 0.6948], ["O", 0.6656, 0.1939, 0.6581], ["O", 0.5485, 0.404, 0.9111], ["O", 0.7818, 0.4288, 0.7157], ["Al", 0.8872, 0.9783, 0.7525], ["O", 0.178, 0.3555, 0.9654], ["Al", 0.904, 0.8289, 0.6968], ["O", 0.7349, 0.0578, 0.9104], ["O", 0.9429, 0.3686, 0.9059], ["Al", 0.1906, 0.8029, 0.6962], ["O", 0.2946, 0.6427, 0.6192], ["Al", 0.1474, 0.4264, 0.8975], ["Ge", 0.6467, 0.377, 0.7872], ["Al", 0.7116, 0.8123, 0.8024], ["O", 0.0555, 0.706, 0.7614], ["O", 0.4937, 0.609, 0.8691], ["O", 0.9736, 0.5027, 0.6166], ["O", 0.931, 0.1467, 0.7686], ["Al", 0.4772, 0.0953, 0.7482], ["O", 0.4749, 0.4836, 0.9645], ["O", 0.5296, 0.3623, 0.8152], ["Al", 0.5118, 0.3556, 0.946], ["O", 0.6817, 0.8687, 0.9636], ["O", 0.6668, 0.3482, 0.6161], ["O", 0.4593, 0.9688, 0.6188], ["O", 0.1014, 0.4405, 0.6709], ["Al", 0.6458, 0.6416, 0.7428], ["O", 0.6972, 0.8381, 0.619], ["Al", 0.5759, 0.7746, 0.6873], ["O", 0.5428, 0.4598, 0.7233], ["Ge", 0.6032, 0.3618, 0.7036], ["O", 0.0652, 0.9876, 0.8675], ["O", 0.5369, 0.736, 0.8124], ["O", 0.3146, 0.4437, 0.9112], ["Ge", 0.6845, 0.792, 0.8706], ["O", 0.1458, 0.3103, 0.6184], ["O", 0.3395, 0.1814, 0.9638], ["Al", 0.5032, 0.3403, 0.6347], ["O", 0.2745, 0.2995, 0.7805], ["Al", 0.913, 0.3113, 0.7753], ["O", 0.9127, 0.0515, 0.6619], ["O", 0.8325, 0.6864, 0.9667], ["Al", 0.5476, 0.0687, 0.6823], ["O", 0.0497, 0.9805, 0.7632], ["O", 0.1459, 0.1482, 0.8205], ["O", 0.105, 0.9052, 0.7078], ["Al", 0.1313, 0.8768, 0.7756], ["O", 0.8219, 0.7012, 0.725], ["O", 0.5307, 0.0132, 0.9633], ["Al", 0.9992, 0.5107, 0.9302], ["O", 0.1508, 0.8315, 0.6167], ["O", 0.169, 0.4783, 0.8616], ["Al", 0.3511, 0.6064, 0.846], ["Al", 0.9852, 0.7983, 0.889], ["O", 0.846, 0.6786, 0.6176], ["O", 0.155, 0.8431, 0.9651], ["Al", 0.8876, 0.5868, 0.7396], ["Al", 0.8375, 0.8455, 0.642], ["O", 0.1232, 0.8633, 0.8141], ["Ge", 0.2431, 0.5896, 0.6557], ["O", 0.0307, 0.0192, 0.9667], ["O", 0.5291, 0.1687, 0.7119], ["O", 0.1778, 0.5552, 0.9243], ["Ge", 0.1775, 0.1625, 0.8813], ["O", 0.6329, 0.9659, 0.6898], ["O", 0.2965, 0.7697, 0.7212], ["O", 0.4998, 0.4842, 0.6178], ["O", 0.8645, 0.2375, 0.8549], ["O", 0.9611, 0.7963, 0.6622], ["Al", 0.9952, 0.1623, 0.6336], ["Al", 0.3988, 0.3527, 0.7505], ["Ge", 0.134, 0.7192, 0.837], ["O", 0.0399, 0.6177, 0.7107], ["O", 0.802, 0.732, 0.8815], ["O", 0.0071, 0.4487, 0.7509], ["O", 0.4944, 0.5387, 0.767], ["Al", 0.0083, 0.3968, 0.8381], ["Al", 0.1806, 0.0478, 0.7326], ["O", 0.041, 0.9047, 0.9217], ["Ge", 0.8645, 0.1957, 0.8902], ["O", 0.8623, 0.8869, 0.8226], ["O", 0.3578, 0.6665, 0.9665]]}, "structure_after_r2scan": {"lattice_angstrom": [[9.228, 5.328, 0.0], [-9.228, 5.328, 0.0], [0.0, 0.0, 47.001]], "sites_fractional": [["Si", 0.999, 0.5018, 0.5822], ["Si", 0.163, 0.8305, 0.5828], ["Si", 0.0017, 0.0005, 0.5832], ["Si", 0.1667, 0.3285, 0.5828], ["Si", 0.3291, 0.6612, 0.5841], ["Si", 0.3357, 0.1663, 0.5839], ["Si", 0.5018, 0.498, 0.5842], ["Si", 0.6732, 0.8331, 0.5856], ["Si", 0.4913, 0.9894, 0.5849], ["Si", 0.6661, 0.333, 0.5811], ["Si", 0.8329, 0.6655, 0.5829], ["Si", 0.8363, 0.1705, 0.5833], ["C", 0.167, 0.6659, 0.5691], ["C", 0.3304, 0.997, 0.5699], ["C", 0.1682, 0.1637, 0.5693], ["C", 0.333, 0.4975, 0.5708], ["C", 0.5002, 0.8273, 0.5713], ["C", 0.5, 0.3317, 0.5689], ["C", 0.6657, 0.6645, 0.57], ["C", 0.8339, 0.0025, 0.5702], ["C", 0.6632, 0.1612, 0.5714], ["C", 0.8311, 0.4982, 0.5685], ["C", 0.9984, 0.8322, 0.5694], ["C", 0.0007, 0.3341, 0.5694], ["Si", 0.1673, 0.6669, 0.5295], ["Si", 0.3328, 0.9999, 0.5299], ["Si", 0.1674, 0.1661, 0.5297], ["Si", 0.3339, 0.5003, 0.5302], ["Si", 0.5005, 0.8322, 0.5306], ["Si", 0.5002, 0.3336, 0.5294], ["Si", 0.6666, 0.6667, 0.5301], ["Si", 0.8336, 0.0009, 0.5301], ["Si", 0.666, 0.1651, 0.5301], ["Si", 0.8331, 0.5004, 0.5291], ["Si", 0.0003, 0.8338, 0.5296], ["Si", 0.0005, 0.3337, 0.5296], ["C", 0.1667, 0.5, 0.5162], ["C", 0.3333, 0.8333, 0.5162], ["C", 0.1667, 1.0, 0.5162], ["C", 0.3333, 0.3333, 0.5162], ["C", 0.5, 0.6667, 0.5162], ["C", 0.5, 0.1667, 0.5162], ["C", 0.6667, 0.5, 0.5162], ["C", 0.8333, 0.8333, 0.5162], ["C", 0.6667, 1.0, 0.5162], ["C", 0.8333, 0.3333, 0.5162], ["C", 0.0, 0.6667, 0.5162], ["C", 0.0, 0.1667, 0.5162], ["Si", 0.1667, 0.5, 0.4759], ["Si", 0.3333, 0.8333, 0.4759], ["Si", 0.1667, 1.0, 0.4759], ["Si", 0.3333, 0.3333, 0.4759], ["Si", 0.5, 0.6667, 0.4759], ["Si", 0.5, 0.1667, 0.4759], ["Si", 0.6667, 0.5, 0.4759], ["Si", 0.8333, 0.8333, 0.4759], ["Si", 0.6667, 1.0, 0.4759], ["Si", 0.8333, 0.3333, 0.4759], ["Si", 0.0, 0.6667, 0.4759], ["Si", 0.0, 0.1667, 0.4759], ["C", 0.1667, 0.6667, 0.4625], ["C", 0.3333, 0.0, 0.4625], ["C", 0.1667, 0.1667, 0.4625], ["C", 0.3333, 0.5, 0.4625], ["C", 0.5, 0.8333, 0.4625], ["C", 0.5, 0.3333, 0.4625], ["C", 0.6667, 0.6667, 0.4625], ["C", 0.8333, 0.0, 0.4625], ["C", 0.6667, 0.1667, 0.4625], ["C", 0.8333, 0.5, 0.4625], ["C", 0.0, 0.8333, 0.4625], ["C", 0.0, 0.3333, 0.4625], ["Si", 0.1667, 0.6667, 0.4223], ["Si", 0.3333, 0.0, 0.4223], ["Si", 0.1667, 0.1667, 0.4223], ["Si", 0.3333, 0.5, 0.4223], ["Si", 0.5, 0.8333, 0.4223], ["Si", 0.5, 0.3333, 0.4223], ["Si", 0.6667, 0.6667, 0.4223], ["Si", 0.8333, 0.0, 0.4223], ["Si", 0.6667, 0.1667, 0.4223], ["Si", 0.8333, 0.5, 0.4223], ["Si", 0.0, 0.8333, 0.4223], ["Si", 0.0, 0.3333, 0.4223], ["C", 1.0, 0.5, 0.4091], ["C", 0.1667, 0.8333, 0.4091], ["C", 0.0, 0.0, 0.4091], ["C", 0.1667, 0.3333, 0.4091], ["C", 0.3333, 0.6667, 0.4091], ["C", 0.3333, 0.1667, 0.4091], ["C", 0.5, 0.5, 0.4091], ["C", 0.6667, 0.8333, 0.4091], ["C", 0.5, 1.0, 0.4091], ["C", 0.6667, 0.3333, 0.4091], ["C", 0.8333, 0.6667, 0.4091], ["C", 0.8333, 0.1667, 0.4091], ["Si", 1.0, 0.5, 0.3688], ["Si", 0.1667, 0.8333, 0.3688], ["Si", 0.0, 0.0, 0.3688], ["Si", 0.1667, 0.3333, 0.3688], ["Si", 0.3333, 0.6667, 0.3688], ["Si", 0.3333, 0.1667, 0.3688], ["Si", 0.5, 0.5, 0.3688], ["Si", 0.6667, 0.8333, 0.3688], ["Si", 0.5, 1.0, 0.3688], ["Si", 0.6667, 0.3333, 0.3688], ["Si", 0.8333, 0.6667, 0.3688], ["Si", 0.8333, 0.1667, 0.3688], ["C", 0.1667, 0.6667, 0.3554], ["C", 0.3333, 0.0, 0.3554], ["C", 0.1667, 0.1667, 0.3554], ["C", 0.3333, 0.5, 0.3554], ["C", 0.5, 0.8333, 0.3554], ["C", 0.5, 0.3333, 0.3554], ["C", 0.6667, 0.6667, 0.3554], ["C", 0.8333, 0.0, 0.3554], ["C", 0.6667, 0.1667, 0.3554], ["C", 0.8333, 0.5, 0.3554], ["C", 0.0, 0.8333, 0.3554], ["C", 0.0, 0.3333, 0.3554], ["H", 0.1667, 0.6667, 0.3326], ["H", 0.3333, 0.0, 0.3326], ["H", 0.1667, 0.1667, 0.3326], ["H", 0.3333, 0.5, 0.3326], ["H", 0.5, 0.8333, 0.3326], ["H", 0.5, 0.3333, 0.3326], ["H", 0.6667, 0.6667, 0.3326], ["H", 0.8333, 0.0, 0.3326], ["H", 0.6667, 0.1667, 0.3326], ["H", 0.8333, 0.5, 0.3326], ["H", 0.0, 0.8333, 0.3326], ["H", 0.0, 0.3333, 0.3326], ["Si", 0.9994, 0.5038, 0.9998], ["Si", 0.1669, 0.8353, 0.0004], ["Si", 0.0047, 0.0058, 0.9995], ["Si", 0.1673, 0.3369, 0.9996], ["Si", 0.3404, 0.6683, 0.9992], ["Si", 0.3342, 0.1691, 0.9996], ["Si", 0.4946, 0.4977, 0.9989], ["Si", 0.6697, 0.8388, 0.998], ["Si", 0.5061, 0.0026, 0.9976], ["Si", 0.6653, 0.3349, 0.9993], ["Si", 0.8313, 0.6684, 0.0012], ["Si", 0.8352, 0.1703, 0.999], ["C", 0.1689, 0.6686, 0.0126], ["C", 0.335, 0.0006, 0.012], ["C", 0.1686, 0.1698, 0.0137], ["C", 0.3328, 0.4995, 0.0144], ["C", 0.5015, 0.8352, 0.0133], ["C", 0.498, 0.3336, 0.0137], ["C", 0.6622, 0.6663, 0.0122], ["C", 0.8357, 0.0019, 0.0132], ["C", 0.6665, 0.1686, 0.0133], ["C", 0.8315, 0.5006, 0.0137], ["C", 0.9996, 0.8343, 0.0139], ["C", 0.999, 0.336, 0.0129], ["Si", 0.1678, 0.6674, 0.053], ["Si", 0.3345, 0.0005, 0.0529], ["Si", 0.1677, 0.1681, 0.0534], ["Si", 0.3339, 0.5004, 0.0536], ["Si", 0.501, 0.8344, 0.053], ["Si", 0.4997, 0.3338, 0.0534], ["Si", 0.6654, 0.667, 0.0529], ["Si", 0.8341, 0.0007, 0.053], ["Si", 0.6671, 0.1672, 0.053], ["Si", 0.8331, 0.4998, 0.0535], ["Si", 0.0003, 0.8341, 0.0536], ["Si", 0.0, 0.334, 0.0531], ["C", 0.1667, 0.5, 0.0668], ["C", 0.3333, 0.8333, 0.0668], ["C", 0.1667, 1.0, 0.0668], ["C", 0.3333, 0.3333, 0.0668], ["C", 0.5, 0.6667, 0.0668], ["C", 0.5, 0.1667, 0.0668], ["C", 0.6667, 0.5, 0.0668], ["C", 0.8333, 0.8333, 0.0668], ["C", 0.6667, 1.0, 0.0668], ["C", 0.8333, 0.3333, 0.0668], ["C", 0.0, 0.6667, 0.0668], ["C", 0.0, 0.1667, 0.0668], ["Si", 0.1667, 0.5, 0.1071], ["Si", 0.3333, 0.8333, 0.1071], ["Si", 0.1667, 1.0, 0.1071], ["Si", 0.3333, 0.3333, 0.1071], ["Si", 0.5, 0.6667, 0.1071], ["Si", 0.5, 0.1667, 0.1071], ["Si", 0.6667, 0.5, 0.1071], ["Si", 0.8333, 0.8333, 0.1071], ["Si", 0.6667, 1.0, 0.1071], ["Si", 0.8333, 0.3333, 0.1071], ["Si", 0.0, 0.6667, 0.1071], ["Si", 0.0, 0.1667, 0.1071], ["C", 0.1667, 0.6667, 0.1206], ["C", 0.3333, 0.0, 0.1206], ["C", 0.1667, 0.1667, 0.1206], ["C", 0.3333, 0.5, 0.1206], ["C", 0.5, 0.8333, 0.1206], ["C", 0.5, 0.3333, 0.1206], ["C", 0.6667, 0.6667, 0.1206], ["C", 0.8333, 0.0, 0.1206], ["C", 0.6667, 0.1667, 0.1206], ["C", 0.8333, 0.5, 0.1206], ["C", 0.0, 0.8333, 0.1206], ["C", 0.0, 0.3333, 0.1206], ["Si", 0.1667, 0.6667, 0.1607], ["Si", 0.3333, 0.0, 0.1607], ["Si", 0.1667, 0.1667, 0.1607], ["Si", 0.3333, 0.5, 0.1607], ["Si", 0.5, 0.8333, 0.1607], ["Si", 0.5, 0.3333, 0.1607], ["Si", 0.6667, 0.6667, 0.1607], ["Si", 0.8333, 0.0, 0.1607], ["Si", 0.6667, 0.1667, 0.1607], ["Si", 0.8333, 0.5, 0.1607], ["Si", 0.0, 0.8333, 0.1607], ["Si", 0.0, 0.3333, 0.1607], ["C", 1.0, 0.5, 0.174], ["C", 0.1667, 0.8333, 0.174], ["C", 0.0, 0.0, 0.174], ["C", 0.1667, 0.3333, 0.174], ["C", 0.3333, 0.6667, 0.174], ["C", 0.3333, 0.1667, 0.174], ["C", 0.5, 0.5, 0.174], ["C", 0.6667, 0.8333, 0.174], ["C", 0.5, 1.0, 0.174], ["C", 0.6667, 0.3333, 0.174], ["C", 0.8333, 0.6667, 0.174], ["C", 0.8333, 0.1667, 0.174], ["Si", 1.0, 0.5, 0.2143], ["Si", 0.1667, 0.8333, 0.2143], ["Si", 0.0, 0.0, 0.2143], ["Si", 0.1667, 0.3333, 0.2143], ["Si", 0.3333, 0.6667, 0.2143], ["Si", 0.3333, 0.1667, 0.2143], ["Si", 0.5, 0.5, 0.2143], ["Si", 0.6667, 0.8333, 0.2143], ["Si", 0.5, 1.0, 0.2143], ["Si", 0.6667, 0.3333, 0.2143], ["Si", 0.8333, 0.6667, 0.2143], ["Si", 0.8333, 0.1667, 0.2143], ["C", 0.1667, 0.6667, 0.2277], ["C", 0.3333, 0.0, 0.2277], ["C", 0.1667, 0.1667, 0.2277], ["C", 0.3333, 0.5, 0.2277], ["C", 0.5, 0.8333, 0.2277], ["C", 0.5, 0.3333, 0.2277], ["C", 0.6667, 0.6667, 0.2277], ["C", 0.8333, 0.0, 0.2277], ["C", 0.6667, 0.1667, 0.2277], ["C", 0.8333, 0.5, 0.2277], ["C", 0.0, 0.8333, 0.2277], ["C", 0.0, 0.3333, 0.2277], ["H", 0.1667, 0.6667, 0.2505], ["H", 0.3333, 0.0, 0.2505], ["H", 0.1667, 0.1667, 0.2505], ["H", 0.3333, 0.5, 0.2505], ["H", 0.5, 0.8333, 0.2505], ["H", 0.5, 0.3333, 0.2505], ["H", 0.6667, 0.6667, 0.2505], ["H", 0.8333, 0.0, 0.2505], ["H", 0.6667, 0.1667, 0.2505], ["H", 0.8333, 0.5, 0.2505], ["H", 0.0, 0.8333, 0.2505], ["H", 0.0, 0.3333, 0.2505], ["Al", 0.8188, 0.0321, 0.6925], ["O", 0.3465, 0.8934, 0.6733], ["Ge", 0.981, 0.7195, 0.9463], ["O", 0.15, 0.6574, 0.6599], ["Ge", 0.7704, 0.2874, 0.6406], ["O", 0.8636, 0.205, 0.7005], ["O", 0.7405, 0.2467, 0.7886], ["O", 0.2965, 0.6908, 0.8356], ["O", 0.0474, 0.1794, 0.8937], ["O", 0.9505, 0.605, 0.9172], ["O", 0.8262, 0.1642, 0.965], ["O", 0.9977, 0.0051, 0.6176], ["Al", 0.0825, 0.1693, 0.7913], ["O", 0.2539, 0.1087, 0.9127], ["O", 0.8643, 0.4339, 0.6631], ["Al", 0.0394, 0.9204, 0.8304], ["Al", 0.9829, 0.6503, 0.6388], ["Al", 0.3986, 0.556, 0.79], ["O", 0.7321, 0.7562, 0.6738], ["Al", 0.166, 0.0212, 0.9439], ["O", 0.3921, 0.6138, 0.6699], ["O", 0.7305, 0.7746, 0.7653], ["O", 0.9893, 0.5037, 0.8279], ["O", 0.278, 0.9459, 0.7557], ["O", 0.3222, 0.4379, 0.8195], ["Al", 0.3033, 0.4958, 0.9456], ["O", 0.8551, 0.2007, 0.6196], ["Al", 0.6832, 0.0109, 0.9482], ["O", 0.3095, 0.6175, 0.7666], ["O", 0.6455, 0.3366, 0.9655], ["O", 0.0899, 0.7242, 0.8693], ["O", 0.2656, 0.1772, 0.7263], ["Al", 0.4364, 0.4003, 0.8891], ["Al", 0.3056, 0.827, 0.6378], ["O", 0.3179, 0.2573, 0.8627], ["O", 0.5311, 0.9318, 0.7508], ["Al", 0.3348, 0.2749, 0.8189], ["O", 0.5407, 0.3349, 0.6695], ["O", 0.9919, 0.5235, 0.9656], ["O", 0.7394, 0.4989, 0.7691], ["Al", 0.1406, 0.5747, 0.7458], ["O", 0.8873, 0.9418, 0.7151], ["O", 0.4983, 0.2192, 0.7618], ["O", 0.3566, 0.1795, 0.618], ["Al", 0.4368, 0.7519, 0.7408], ["O", 0.0189, 0.281, 0.8064], ["O", 0.5406, 0.6848, 0.7228], ["Al", 0.9051, 0.381, 0.6977], ["O", 0.6388, 0.1452, 0.6585], ["O", 0.5428, 0.3702, 0.9115], ["O", 0.7571, 0.3796, 0.7173], ["Al", 0.8805, 0.9332, 0.7522], ["O", 0.1711, 0.3483, 0.9657], ["Al", 0.8955, 0.7874, 0.6962], ["O", 0.7239, 0.0278, 0.9113], ["O", 0.9446, 0.3303, 0.9086], ["Al", 0.1772, 0.7479, 0.6957], ["O", 0.3066, 0.6573, 0.6198], ["Al", 0.1422, 0.3846, 0.8991], ["Ge", 0.6362, 0.3312, 0.787], ["Al", 0.7075, 0.7677, 0.8016], ["O", 0.0421, 0.657, 0.7614], ["O", 0.4826, 0.5652, 0.8695], ["O", 0.9855, 0.5099, 0.6161], ["O", 0.9215, 0.0978, 0.7691], ["Al", 0.4664, 0.0494, 0.748], ["O", 0.4683, 0.4698, 0.964], ["O", 0.5183, 0.3151, 0.8149], ["Al", 0.5014, 0.332, 0.9465], ["O", 0.6772, 0.8578, 0.9641], ["O", 0.6626, 0.333, 0.6171], ["O", 0.4568, 0.9554, 0.6182], ["O", 0.0902, 0.3642, 0.6631], ["Al", 0.631, 0.5973, 0.7421], ["O", 0.7007, 0.8342, 0.6191], ["Al", 0.5633, 0.7284, 0.6856], ["O", 0.5243, 0.4153, 0.7232], ["Ge", 0.5794, 0.3129, 0.7039], ["O", 0.0555, 0.9447, 0.8678], ["O", 0.5342, 0.6931, 0.8118], ["O", 0.3086, 0.404, 0.9128], ["Ge", 0.6708, 0.7478, 0.871], ["O", 0.158, 0.3122, 0.6167], ["O", 0.3369, 0.167, 0.9641], ["Al", 0.4987, 0.331, 0.6346], ["O", 0.263, 0.2554, 0.7804], ["Al", 0.9025, 0.2618, 0.7765], ["O", 0.9098, 0.0376, 0.6611], ["O", 0.8299, 0.6732, 0.9665], ["Al", 0.5278, 0.0165, 0.6825], ["O", 0.0402, 0.9307, 0.7625], ["O", 0.1428, 0.1029, 0.8205], ["O", 0.0961, 0.8527, 0.7083], ["Al", 0.1211, 0.8282, 0.7758], ["O", 0.8066, 0.6551, 0.7236], ["O", 0.5253, 0.0033, 0.9636], ["Al", 0.0036, 0.483, 0.93], ["O", 0.1537, 0.8116, 0.6178], ["O", 0.159, 0.4311, 0.8627], ["Al", 0.3374, 0.5575, 0.8471], ["Al", 0.9737, 0.7585, 0.889], ["O", 0.8462, 0.671, 0.6172], ["O", 0.1534, 0.8417, 0.9645], ["Al", 0.873, 0.5463, 0.7401], ["Al", 0.8486, 0.8502, 0.6418], ["O", 0.1173, 0.8177, 0.8141], ["Ge", 0.2272, 0.5357, 0.6528], ["O", 0.0304, 0.0147, 0.9659], ["O", 0.5071, 0.1195, 0.711], ["O", 0.1816, 0.5311, 0.9229], ["Ge", 0.1696, 0.117, 0.8825], ["O", 0.6201, 0.9202, 0.689], ["O", 0.2792, 0.7118, 0.7209], ["O", 0.5039, 0.4805, 0.6182], ["O", 0.8565, 0.2014, 0.8566], ["O", 0.9625, 0.775, 0.6617], ["Al", 0.0172, 0.1925, 0.64], ["Al", 0.3856, 0.3068, 0.7507], ["Ge", 0.1263, 0.675, 0.8373], ["O", 0.0201, 0.5619, 0.7113], ["O", 0.7897, 0.6878, 0.8807], ["O", 0.002, 0.3957, 0.7521], ["O", 0.4834, 0.4943, 0.7669], ["Al", 0.0005, 0.3525, 0.8389], ["Al", 0.1728, 0.9978, 0.7325], ["O", 0.0239, 0.8629, 0.9221], ["Ge", 0.8605, 0.1598, 0.8916], ["O", 0.8608, 0.8453, 0.8208], ["O", 0.3556, 0.6543, 0.9658]]}, "definitions": "The barrier for holes is the channel's valence edge less the insulator's, and that for electrons is the insulator's conduction edge less the channel's. By our own rule, the glass's valence edge passes over one filled level for every 20 anions, which in oxides usually puts it 0.2 to 0.7 eV under the highest, and with nitrogen can put it further. Its conduction edge passes over up to as many empty levels that are spread over fewer than ten atoms.", "run_times": ["r²SCAN and HSE06 on the channel's crystal (8 atoms): 8 s on 16 vCPUs (Intel Xeon).", "melt, quench and vibrations of the glass with PET-MAD, 6 runs (117 atoms): 2,836 to 7,201 s each on 4 vCPUs (AMD EPYC).", "r²SCAN relaxation of the glass in the DFT code, 6 runs (117 atoms): 116 to 403 s each on 16 vCPUs (AMD EPYC, Intel Xeon).", "levels of the glass in the DFT code, once with HSE06 and twice with dielectric-dependent PBE0, 6 runs (117 atoms): 180 to 620 s each on 16 vCPUs (AMD EPYC, Intel Xeon).", "melt and quench of the insulator on the channel with PET-MAD, 10 runs (297 atoms): 915 to 1,976 s each on 16 vCPUs (AMD EPYC, Intel Xeon).", "r²SCAN relaxation of the stack in the DFT code, 10 runs (393 atoms): 153 to 537 s each on 16 vCPUs (AMD EPYC, Intel Xeon)."]}